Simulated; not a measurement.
{"formula": "Sr2Bi2O2S3", "space_group": "C2/m", "property": "point defect", "of": {"defect": "Sn on Bi's site"}, "method": {"name": "r²SCAN supercell at one k-point, searched from several starting structures in PBEsol, corrected for its size, and set against HSE06's band edges", "program": "VASP 6.6.1, with our DFT code for the band edges and the permittivity, and pydefect 0.10.1 for the correction"}, "notes": ["Charges from +1 to −1 were calculated, in a supercell of 54 atoms whose images lie 10.0 Å apart. There, at one mean-value k-point, away from Γ, VASP relaxed nine defect structures with PBEsol, and then, with r²SCAN, the best at each charge that the defect held. A relaxation stops, often at its first step in the second functional, once it is predicted to gain under 4 meV more in the first or 8 meV in the second, and that gain is counted. One that runs out of steps may have up to 50 meV left. The size correction (after Kumagai and Oba) uses a static permittivity of 12 to 109 by axis.", "Only the nearest neighbours are listed, so longer bonds may be left out.", "The remaining notes are on the crystal's structure and ground state.", "Without spin–orbit coupling, the gap in r²SCAN of a compound of Pb, Bi or Po can be far wider than the real one, as it is in PbTe and Bi₂Te₃.", "With spin–orbit coupling a gap in r²SCAN is usually too narrow, so it needn't be nearer the real one than the gap without."], "structure": {"cell": {"a": 13.143, "b": 3.981, "c": 9.514, "beta": 124.19}, "sites": [["Sr", "4i", 0.0981, 0, 0.3913], ["Bi", "4i", 0.3079, 0, 0.8642], ["O", "4i", 0.313, 0, 0.6509], ["S", "2a", 0, 0, 0], ["S", "4i", 0.3705, 0, 0.2865]], "relaxed_in": "r²SCAN", "starting_structure": "a calculated one, made by putting other elements into a structure from the Materials Project or the Crystallography Open Database and relaxing it with the learned potential PET-OMat"}, "values": {"host_band_gap_eV": 2.08, "stable_charges": [1, -1], "transition_levels": [{"charges": "+1/-1", "above_valence_band_eV": 0.81, "below_conduction_band_eV": 1.27}], "formation_energy_with_fermi_level_at_valence_band_top_eV": {"+1": 0.33, "-1": 1.95}, "formation_energy_with_fermi_level_in_mid_gap_eV": 0.91, "growth_for_these_energies": {"favours_the_defect": "most", "chemical_potentials_from_elements_at_0_K_eV": {"Sn": -1.0, "Bi": 0.0}, "in_equilibrium_with": ["elemental Bi", "solid SrS from the Materials Project", "solid Sr₄Bi₆S₁₃ (structure by analogy)", "solid SrSnO₃ from the Materials Project"]}}, "ground_state": {"method": "r²SCAN", "program": "our DFT code", "energy_above_hull_meV_per_atom": 0, "magnetic_order": "none"}, "notes_on_the_results": {"notes": ["Aligned by the mean electrostatic potential, HSE06's valence-band top lies 0.25 eV below r²SCAN's, and its conduction-band bottom 0.04 eV above r²SCAN's, whose gap is 1.78 eV with the supercell's settings. These values leave out spin–orbit coupling, which narrows the ground state's gap by 0.47 eV. Unless it is said below, a deep level stays put while those edges move, so its depth changes by that edge's shift.", "The level (+1/−1) takes more than one electron at once (negative U), and there the charge 0 lies 0.15 eV higher with its hole self-trapped (and its self-interaction taken out).", "At a charge of −1, it has 1 O at 2.03 Å and 4 S at 2.85 to 2.99 Å, where Bi had 1 O at 2.07 Å and 4 S at 2.78 to 2.89 Å. At a charge of +1, it has 1 O at 2.00 Å and 5 S at 2.58 to 2.68 Å, where Bi had 1 O at 2.07 Å and 4 S at 2.78 to 2.89 Å, and one S atom has moved 0.9 Å towards the defect's site.", "The following capture's numbers are only for information, and aren't settled, since one of its two states is never stable. At a charge of 0 the defect can capture an electron from the conduction-band bottom, which frees 1.42 eV. The atoms then move, by 2.9 amu^½ Å in mass-weighted distance, and give 0.62 eV to phonons, so the emission peaks at 0.80 eV. Of that relaxation, 0.19 eV is the correction for the cell's size, mostly for the ions' polarisation beyond it. The motion and its forces are only those within the cell. By the forces that set off that motion, the phonons' mean energy is 44 meV, and so the Huang–Rhys factor is 14. That makes the band 0.39 eV wide at half its height in the cold, and 0.47 eV at 300 K. The two states' parabolas cross 0.26 eV up, which is the classical barrier to capture without light. Any error in HSE06's gap passes into these energies. This capture is at the level (0/−1), 0.66 eV above the valence-band top and 1.42 eV below the conduction-band bottom. That isn't among the levels above, since the state at a charge of 0 misses being stable by 0.15 eV where it comes nearest. In that state the hole traps itself. 37% of its orbital is on one Sn, with 27% in all on three S nearby. The Sn's bond to O, of 2.03 Å, shortens by 0.10 Å, and its 4 bonds to S, of 2.85 to 2.99 Å, shorten by between 0.08 and 0.20 Å.", "With the Fermi level at the valence-band top, the formation energy is 1.29 eV at a charge of 0. By these runs that charge is never stable.", "O₂ is taken as no richer than at 1000 K and 1 bar, and all else is at 0 K. With the Fermi level less than 0.13 eV below the conduction-band bottom its energy is below zero, so it would form until it had pushed the Fermi level back."], "on_the_method": {"known_error": "Twenty donors' levels were 0.15 eV from measured ones on average, but the seven deeper than 0.1 eV were 0.4 off and the worst 1.4; formation energies were 0.5 eV off for Schottky and Frenkel pairs, nearly all in halides, and a like calculation of neutral oxygen vacancies was 0.8 eV off."}}, "run_times": {"this_property": ["Our DFT code, r²SCAN single point (9 atoms, 48 k-points): 7 s on 4 vCPUs (AMD EPYC).", "Our DFT code, HSE06 single point with band energies (9 atoms, 54 k-points, bands at 4 k-points): 1.7 min on 16 vCPUs (Intel Xeon).", "Our DFT code, r²SCAN single point with band energies (9 atoms, 108 k-points, bands at 4 k-points): 9 s on 4 vCPUs (Intel Xeon 6975P-C).", "Our DFT code, r²SCAN DFPT Γ-point phonons, permittivity and Born charges with their ground state (9 atoms, 81 k-points, further k-points of its own for the field's response): 54 s on 16 vCPUs (AMD EPYC).", "Our DFT code, r²SCAN DFPT Γ-point phonons with their ground state (9 atoms, 300 k-points): 41 s on 16 vCPUs (AMD EPYC).", "pydefect, finite-size charge corrections, 12 runs: 2 s each on 4 vCPUs, summing to 24 s.", "Its runs, timed or not, include those on the perfect crystal, and any on an element, but not those behind its hull of competing phases."]}}